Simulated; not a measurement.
{"material": "amorphous Sb₂₁Ag₁₅Te₅₆Se₈", "nominal_atomic_percent": {"Ag": 15.0, "Sb": 21.0, "Se": 8.0, "Te": 56.0}, "how_its_cells_were_made": "The learned potential PET-MAD-S 1.6 cooled 6 melts of about 100 atoms (starting temperature 1000 to 1100 K) at 7.9 to 9 K/ps, under 1 GPa and with its pressure corrected to DFT's, to 45% of their starting temperature, and then to 300 K in a few ps. VASP, in r²SCAN+rVV10 without spin, then relaxed each glass's atoms and volume at 0 K. The melts were cooled under a load, which was chosen to bring six trial glasses near their measured densities. So fast a quench leaves more disorder than a real glass has, and the composition may really crystallise or unmix.", "cell": "Number 1 of 6. One cell's values scatter about the glass's.", "atoms_in_the_cell": {"Ag": 15, "Sb": 21, "Se": 8, "Te": 56}, "structure": {"method": "A learned potential's quench, last relaxed in r²SCAN+rVV10 by our DFT code.", "cubic_cell_side_angstrom": 14.646, "positions_angstrom": {"Ag": [[5.78, 12.48, 3.65], [11.05, 4.23, 1.73], [0.21, 2.06, 8.26], [2.92, 7.65, 1.76], [10.73, 2.04, 10.01], [11.56, 10.69, 6.71], [11.05, 12.87, 4.86], [4.85, 1.26, 9.03], [10.56, 8.92, 14.17], [4.63, 7.55, 4.25], [11.12, 6.06, 3.96], [9.26, 3.82, 7.0], [2.96, 5.2, 3.28], [1.52, 5.86, 8.08], [13.78, 8.37, 10.11]], "Sb": [[8.55, 1.25, 14.15], [8.07, 6.64, 11.97], [6.3, 6.07, 1.5], [13.06, 1.0, 3.86], [7.39, 0.27, 3.35], [10.17, 12.22, 11.4], [12.64, 0.87, 14.02], [2.96, 3.84, 11.46], [5.11, 5.7, 8.36], [13.57, 12.02, 1.91], [6.57, 3.22, 13.16], [6.09, 10.08, 14.53], [13.47, 4.65, 12.63], [7.45, 13.58, 7.41], [14.0, 11.51, 12.6], [13.55, 8.15, 4.23], [1.55, 2.16, 1.33], [2.51, 14.33, 6.57], [10.26, 6.55, 8.38], [7.85, 9.7, 6.69], [1.07, 8.0, 13.96]], "Se": [[13.68, 2.63, 1.8], [4.61, 0.2, 3.03], [5.34, 3.11, 0.99], [4.94, 7.63, 14.56], [8.31, 5.74, 14.5], [0.12, 13.4, 14.2], [9.41, 11.1, 8.19], [13.56, 9.44, 14.14]], "Te": [[2.77, 12.03, 0.78], [11.92, 14.58, 11.3], [3.02, 13.58, 9.23], [14.25, 5.94, 0.83], [13.69, 12.27, 8.77], [0.81, 13.7, 3.33], [5.62, 0.85, 6.36], [2.59, 8.69, 5.69], [7.94, 14.09, 11.47], [10.54, 2.51, 3.83], [10.25, 7.94, 5.93], [10.92, 3.27, 13.74], [8.68, 3.76, 10.87], [9.66, 1.08, 7.62], [7.35, 7.61, 8.86], [8.48, 9.77, 1.39], [4.89, 5.94, 11.27], [7.27, 8.22, 3.35], [0.45, 14.49, 9.98], [0.08, 2.97, 5.58], [8.08, 5.63, 5.26], [11.74, 10.43, 3.65], [3.73, 11.96, 5.55], [1.08, 10.25, 9.4], [2.74, 3.43, 8.67], [3.28, 8.03, 8.42], [7.75, 13.48, 1.0], [4.57, 10.45, 2.31], [11.05, 8.84, 10.05], [0.08, 12.7, 6.0], [10.93, 11.74, 14.03], [7.76, 2.89, 1.96], [4.7, 1.53, 11.83], [8.2, 12.32, 4.93], [7.08, 3.28, 8.65], [6.02, 10.27, 10.59], [2.11, 10.7, 12.05], [8.18, 9.71, 12.29], [5.34, 11.37, 7.76], [0.33, 2.2, 12.88], [13.24, 5.97, 8.15], [0.78, 6.58, 11.47], [11.0, 7.0, 12.15], [11.59, 6.96, 1.44], [13.01, 3.64, 9.79], [11.42, 13.96, 2.16], [1.28, 6.18, 5.26], [12.06, 14.48, 6.84], [1.11, 9.4, 2.95], [4.14, 14.46, 0.55], [13.79, 9.07, 6.93], [2.47, 2.47, 4.18], [2.5, 4.77, 0.56], [11.77, 4.21, 5.9], [5.59, 12.64, 12.01], [5.29, 4.98, 5.11]]}}, "density": {"method": "The volume that VASP's r²SCAN+rVV10 gave after the learned potential's quench.", "known_error": "It was about 4% under the measured density in 32 chalcogenide glasses and films.", "g_per_cm3": 6.32}, "thermal_conductivity": {"method": "Calculated by the harmonic theory of Allen and Feldman, in r²SCAN+rVV10 without spin, by our plane-wave PAW DFT code. That relaxed the cell's atoms again at its volume, to 0.003 eV/Å, and found its force constants by perturbation theory, at 420 eV and Γ. They were interpolated to 4×4×4 wavevectors. The long-ranged forces of the Born charges are left out in this cell, where the filled and empty levels at that k-point, which may be a defect's, lie within 0.5 eV, and the levels there are smeared by 0.05 eV. A mode's diffusivity sums its couplings to the others by the heat flux, and we gave that sum's delta function a Gaussian's standard deviation of 0.28 meV, which is four spacings of the lower half of the modes. The modes have Bose–Einstein statistics, and the structure is frozen at every temperature. Anharmonicity, the long free paths of sound waves, any electrons' heat and a film's interfaces are left out.", "known_error": "It usually reads low, and it failed its check on changes. For about 35 chalcogenide glasses and films at room temperature, it gave a median of about 0.75 of the measured value, and 0.6 to 1.15 for eight in ten. Most bulk selenides read about 0.7, as did Ge₂Sb₂Te₅, the best-measured film, while one laboratory's films and two Te-rich glasses mostly read high. It followed the changes among bulk Ge–Ga–Se glasses, but among like tellurides it did worse than assuming none. Other temperatures are unchecked, and many such glasses soften or crystallise below 600 K.", "at_300_k_w_per_m_k": 0.171, "along_x_y_and_z_at_300_k_w_per_m_k": [0.166, 0.184, 0.163], "by_temperature_w_per_m_k": {"100 K": 0.16, "150 K": 0.167, "200 K": 0.169, "250 K": 0.17, "300 K": 0.171, "400 K": 0.172, "500 K": 0.172, "600 K": 0.172}}, "run_times": ["r²SCAN+rVV10 relaxation, perturbation theory and Allen–Feldman sums in our DFT code (100 atoms): 4,828 s on 16 vCPUs (AMD EPYC)."]}